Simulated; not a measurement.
{"formula": "CuZn2AlS4", "space_group": "I-42m", "property": "infrared spectrum", "method": {"name": "r²SCAN, from the harmonic vibrations at Γ and the Born charges", "program": "dft", "known_error": "In our tests of r²SCAN on 200 measured infrared and Raman lines of 41 crystals, half of the frequencies were within 1.6% and nine in ten within 7%, soft ones worst, but no intensity was compared with a measurement."}, "notes": ["By symmetry, the optical modes are 2A1 + 2B1, seen in Raman spectra alone; 4B2 + 6E, seen in both Raman and infrared spectra; and A2, seen in neither.", "The lines are at their harmonic, transverse frequencies. Stability away from Γ wasn't calculated. Only some are described one by one, mostly the strongest. Intensities are areas, averaged over directions and for a mole of the formula as it's written. A relative one has the largest as 100. Brackets give the direction of the field that is absorbed. Only the main shares of the kinetic energy are given. A line with no motion named may still stretch bonds.", "The remaining notes are on the crystal's structure and ground state.", "r²SCAN puts Cu's and Ag's filled d levels too high, so such a compound's gap is typically 0.6 to 1.1 eV too narrow, and can close."], "values": {"infrared_active_lines": 10, "strongest_line_cm-1": 432, "its_intensity_km_per_mol": 836, "total_intensity_km_per_mol": 2398, "highest_polar_longitudinal_frequency_cm-1": 468, "lines": [{"frequency_cm-1": 87, "symmetry": "E (⊥ c)", "relative_intensity": 0, "raman_active": true, "kinetic_energy": "Cu 51%, Zn 33%"}, {"frequency_cm-1": 189, "symmetry": "E (⊥ c)", "relative_intensity": 12, "raman_active": true, "kinetic_energy": "S 31%, Zn 28%, Cu 27%", "motion": "stretches Cu–S"}, {"frequency_cm-1": 243, "symmetry": "B2 (∥ c)", "relative_intensity": 11, "raman_active": true, "kinetic_energy": "Zn 44%, S 32%, Al 21%"}, {"frequency_cm-1": 271, "symmetry": "B2 (∥ c)", "relative_intensity": 34, "raman_active": true, "kinetic_energy": "S 77%", "motion": "stretches Cu–S"}, {"frequency_cm-1": 294, "symmetry": "E (⊥ c)", "relative_intensity": 5, "raman_active": true, "kinetic_energy": "S 79%"}, {"frequency_cm-1": 301, "symmetry": "E (⊥ c)", "relative_intensity": 71, "raman_active": true, "kinetic_energy": "S 79%, Zn 19%"}, {"frequency_cm-1": 432, "symmetry": "E (⊥ c)", "relative_intensity": 100, "raman_active": true, "kinetic_energy": "Al 59%, S 41%", "motion": "stretches Al–S"}, {"frequency_cm-1": 435, "symmetry": "B2 (∥ c)", "relative_intensity": 52, "raman_active": true, "kinetic_energy": "Al 56%, S 44%", "motion": "stretches Al–S"}], "all_absorbing_lines_cm-1": [87, 111, 136, 189, 243, 271, 294, 301, 432, 435], "their_relative_intensities": [0, 0, 1, 12, 11, 34, 5, 71, 100, 52]}, "structure": {"cell": {"a": 5.342, "c": 10.63}, "sites": [["Cu", "2a", 0, 0, 0], ["Zn", "4d", 0, 0.5, 0.25], ["Al", "2b", 0, 0, 0.5], ["S", "8i", 0.2463, 0.2463, 0.3786]], "relaxed_in": "r²SCAN", "starting_structure": "a calculated one, made by putting other elements into a structure from the Materials Project or the Crystallography Open Database and relaxing it with the learned potential PET-OMat"}, "ground_state": {"method": "r²SCAN", "program": "dft", "energy_above_hull_meV_per_atom": 1, "magnetic_order": "none"}, "notes_on_the_results": {"notes": ["The Born charges, as means over directions and each element's atoms, are 0.63 for Cu, 2.02 for Zn, 2.62 for Al and −1.82 for S."]}, "run_times": {"this_property": ["r²SCAN DFPT Γ-point phonons, permittivity and Born charges with their ground state (8 atoms, 5×5×5 k-mesh, 6×6×6 k-mesh for the field's response in a reduced basis): 67 s on 16 vCPUs (AMD EPYC)."]}}